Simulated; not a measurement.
{"reaction": "[Pt(NH₃)₂(H₂O)₂]²⁺ ⇌ [Pt(NH₃)₂(OH)(H₂O)]⁺ + H⁺", "what": "Loss of a proton from Pt(II) with 2 × ammonia, at a net charge of +2", "ligand": {"name": "ammonia", "as_a_neutral_molecule": "NH₃", "SMILES_without_its_movable_protons,_and_with_its_donors_numbered": "[NH3:1]"}, "about": "An equilibrium in water at 25 °C and infinite dilution, of the sort that decides what wet etches, cleans and polishes dissolve and keep in solution. A complex here has one central atom, and is given in its lowest form found, with whatever number of bound waters that has. Ions and ligands are crossed to fill series, so many of these species would really precipitate, polymerise or react further, or form too slowly to be seen, and none of that is considered.", "series": ["Loss of a proton from M(II) with 2 × ammonia, at a net charge of +2", "Loss of a proton from Pt(II) with 2 × L, at a net charge of +2", "Loss of a proton from Pt(II) with n × ammonia, at a net charge of +2", "Loss of a proton from Pt(II) with 2 × ammonia, at a net charge of q"], "method": {"solvent": "There are two models of the water, both inside a continuum. The fuller one gives each solute 12 explicit outer waters, beyond any that are bound to its centre. The other has no outer waters. The continuum has no hydrogen bonds, and hydrates small or highly charged ions too weakly, so without outer waters a reaction that neutralises charge is often too favourable by many powers of ten.", "structures": "The learned potential OrbMol-v2, with a cheap continuum and corrections from DFT, searched the number of bound waters, the donors, the protons' places, the shape and the conformation. The lowest forms were then relaxed in B3LYP-D4 by PySCF, in C-PCM water with SMD's radii, with def2-SVP on H to F, def2-TZVP on heavier atoms (less the main groups' f functions), and diffuse functions on N, chalcogens and halogens. They were ranked by their free energy in ωB97M-V, the main method, less 8 kJ/mol for each bound water, which is our estimate of its gain from outer waters. The lowest was given outer waters, as were any close second and any likely form with one or two more bound waters, which may last only among outer ones. The lowest of those was then taken, by that method and the potential's vibrations, or by DFT's own where those were in doubt. It's used in every method. The model with no outer waters uses the form from which that cluster was begun, which needn't be its own lowest. Except under its clusters, a species is described below as it is with no outer waters.", "outer_waters": "The learned potential searched about 250 arrangements of the outer waters on that form, and B3LYP-D4 relaxed the whole of the likeliest cluster in which the solute keeps its protons and ligands. Its vibrations are from one-sided differences of DFT's forces, less the potential's estimate of their anharmonic error. A solute X has the chemical potential of X(H₂O)₁₂, less that of (H₂O)₁₂ at a twelfth of the liquid's concentration. One minimum so stands for the liquid's many arrangements. Bound waters may come off as it relaxes, which leaves more than 12 outer ones, and those further ones are subtracted at water's own chemical potential. The solute's conformation isn't searched again among the waters, so it may keep an inner hydrogen bond that they would really open. A free ligand, or an ion with only water's ligands, usually has the mean of two or three independent searches. Any CCSD(T) value with outer waters is ωB97M-V's, plus what CCSD(T) changes in the reaction without them, in which each proton is for this counted as H₃O⁺ less H₂O. There is none if a species has another form among the waters.", "free_energies": "All methods share the terms for nuclear motion: a rigid rotor with B3LYP-D4's unscaled harmonic vibrations, from differences of its forces, with Grimme's free-rotor entropy for modes under about 100 cm⁻¹. Small imaginary wavenumbers, which waters' nearly free turns often give, count as real. The terms include the spin's multiplicity and the symmetry number, which for a complex and its clusters is that of its donors on the nearest ideal polyhedron, halved if it's chiral and its ligand isn't. A linear complex has the whole molecule's, if that is larger. Other forms, conformers and orbital degeneracy aren't counted. Solutes are at 1 mol/L, and water is the pure liquid.", "energies": "Final energies are single points by PySCF, in the def2-TZVPD basis with density fitting, in SMD's continuum of water at 25 °C, with SMD18's radii for Br and I and at least 2 Å for each metal. Elements past Kr have def2's scalar-relativistic core potentials, and there is no other relativity, no spin–orbit coupling and no counterpoise correction. The second continuum is C-PCM, with 1.2 times the van der Waals radii (1.32 Å for H, and at least 2.4 Å for metals) and no surface tensions. The values in a vacuum are on the same structures. There most ions with two or more negative charges don't bind their last electrons, which only the basis holds in. CCSD(T) is a composite estimate of its basis limit in a vacuum, with ωB97M-V's solvation energy added: Hartree–Fock in quadruple zeta, MP2's correlation extrapolated from triple and quadruple zeta (both by PySCF), and Psi4's DLPNO-CCSD(T) less its local MP2 in triple zeta, with its normal cut-offs, but for a tight one on pairs and looser ones on triples. The bases are jun-cc-pV(n+d)Z for H, B to F and Al to Cl, cc-pwCVnZ for the d block, and aug-cc-pwCVnZ less its highest diffuse shell for the heavier p block, with core potentials from Cu on. The d block's outer cores and the heavier p block's d shells are correlated, and other cores are frozen. On 14 small reactions of ours, the local approximation was 0.014 eV (0.6% of their mean size) from canonical CCSD(T) on average, and at most 0.04 eV (3%), and bound every complex a little too weakly.", "water": "With outer waters, a water molecule's chemical potential is the step from (H₂O)₁₂ to (H₂O)₁₃, by the means of about 16 searches of each. Without them, it's that of one molecule in the continuum, at 55.34 mol/L.", "protons": "With outer waters, the proton's chemical potential is calculated, as the step from (H₂O)₁₂ to H⁺(H₂O)₁₂. Without them it isn't calculated: its hydration free energy is −1112.5 kJ/mol, which Tissandier and colleagues derived from measurements (as given by Kelly, Cramer and Truhlar, J. Phys. Chem. B 111, 408).", "properties": "Charges, spins and Wiberg's bond orders are of ωB97M-V's orbitals in SMD, in intrinsic atomic orbitals that are built on the free atoms' Hartree–Fock orbitals. The frontier levels are that calculation's too, where the lowest empty one is often a diffuse state, and the dipole is about the centre of mass.", "tests": "Of 464 species that were searched again with twice the starts, 13 came out over 14 kJ/mol lower with outer waters, which is 2.5 powers of ten in a constant, and 13 as much higher. The largest fall was 25 kJ/mol. Of 925 searches of outer waters on ions that had several, 1 ended over 25 kJ/mol above their middle one, or the lower of two. Such a stray is left out, but wouldn't be noticed in a complex with a ligand, which nearly always has only one. In 189 reactions with no outer waters, ωB97M-V/def2-QZVPPD was 2.9 kJ/mol from the main method on average (4.2% of their free energies' mean size). In 189 reactions with no outer waters, ωB97M-V by Psi4 was 0.9 kJ/mol from the main method on average (1.3% of their free energies' mean size).", "runs": "The runs below include those on rival forms, whose warnings needn't apply to the forms that are used."}, "results": [{"model": "with 12 outer waters", "equation": "[Pt(NH₃)₂(H₂O)₂]²⁺ ⇌ [Pt(NH₃)₂(OH)(H₂O)]⁺ + H⁺", "known_error": "Against 183 pKa values of complexes and oxoacids that were measured, or follow from measured constants, ωB97M-V's values with 12 outer waters were 1.6 powers of ten off on average (26% of their mean size), with a mean error of −0.3. The other methods' average misses were: PBE0-D3(BJ) 2.2, r²SCAN-D4 2.6, CCSD(T) 2.1 (on 81). Between like-charged cases that differ only in the ion or the ligand, the 1548 changes were off by 55% of their measured mean size, and 90% of the 1221 of a power of ten or more had the right sign. Within one oxidation state, the 563 changes were off by 80% of their measured mean size, and 85% of the 362 of a power of ten or more had the right sign. The check of ωB97M-V, whose marks were 2 powers of ten, 50% and 85%, was missed. For the 27 with this case's charges, the mean error was −0.4, with a standard deviation of 1.6. Too few have this ion or this ligand to give an error for those.", "scatter": "Independent searches of one solute's outer waters scatter by about 6 kJ/mol, which here is a standard deviation of about 1.4 in the value.", "pKa": {"ωB97M-V": 4.7, "PBE0-D3(BJ)": 3.9, "r²SCAN-D4": 1.8, "CCSD(T)": 4.1}, "agreement": "The 4 methods agree in sign, and span 2.9, or 62% of ωB97M-V's value. They share the structures and the model of the water, whose errors aren't in that spread."}, {"model": "with no outer waters", "equation": "[Pt(NH₃)₂(H₂O)₂]²⁺ ⇌ [Pt(NH₃)₂(OH)(H₂O)]⁺ + H⁺", "known_error": "Against 184 pKa values of complexes and oxoacids that were measured, or follow from measured constants, ωB97M-V's values with no outer waters were 3.7 powers of ten off on average (61% of their mean size), with a mean error of −1.6. The other methods' average misses were: PBE0-D3(BJ) 3.7, r²SCAN-D4 3.6, LC-ωPBE-D3(BJ) 3.8, CCSD(T) 4.3 (on 98). Between like-charged cases that differ only in the ion or the ligand, the 1583 changes were off by 91% of their measured mean size, and 87% of the 1256 of a power of ten or more had the right sign. Within one oxidation state, the 564 changes were off by 118% of their measured mean size, and 85% of the 363 of a power of ten or more had the right sign. The check of ωB97M-V, whose marks were 2 powers of ten, 50% and 85%, was missed. For the 27 with this case's charges, the mean error was −3.1, with a standard deviation of 2.6. Too few have this ion or this ligand to give an error for those.", "pKa": {"ωB97M-V": 1.4, "PBE0-D3(BJ)": 3.5, "r²SCAN-D4": 1.8, "LC-ωPBE-D3(BJ)": 4.2, "CCSD(T)": 2.5}, "agreement": "The 5 methods agree in sign, and span 2.8, or 200% of ωB97M-V's value. They share the structures and the model of the water, whose errors aren't in that spread.", "in_another_continuum": {"ωB97M-V in C-PCM": -0.9}}], "free_energy's_parts_kJ_per_mol": {"ωB97M-V energy in a vacuum": 592.0, "ωB97M-V SMD solvation": 584.2, "the protons' cited hydration": -1112.5, "B3LYP-D4 nuclear motion, with spin and symmetry": -55.4, "total with no outer waters": 8.2, "ωB97M-V change to the model with outer waters": 18.6, "total with 12 outer waters": 26.8}, "species": [{"species": "[Pt(NH₃)₂(H₂O)₂]²⁺", "spin": "singlet", "spins_tried": ["singlet"], "coordination_number": 4, "shape": "square planar", "opposite_each_other": ["H₂O and NH₃", "H₂O and NH₃"], "bonds_to_the_centre": [{"donor": "NH₃", "B3LYP-D4_lengths_Å": [2.026, 2.026], "ωB97M-V_bond_orders": [0.52, 0.52]}, {"donor": "H₂O", "B3LYP-D4_lengths_Å": [2.089, 2.09], "ωB97M-V_bond_orders": [0.3, 0.3]}], "ωB97M-V_charges_e": {"Pt": 0.85, "NH₃, on average": 0.36, "H₂O, on average": 0.21}, "most_positive_proton": {"on": "O", "ωB97M-V_charge_e": 0.452, "B3LYP-D4_bond_length_Å": 0.975}, "ωB97M-V_levels_eV": {"highest filled": -9.982, "lowest empty": 0.56}, "ωB97M-V_dipole_D": 0.51, "ωB97M-V_SMD_solvation_energy_kJ_per_mol": -908.4, "CCSD_T1_diagnostic": 0.0137, "B3LYP-D4_zero_point_energy_kJ_per_mol": 343.3, "symmetry_number": 2, "searched": {"relaxations by the learned potential": 352, "constitutions ranked by DFT": 6, "forms that DFT began to relax": 6}, "B3LYP-D4_harmonic_wavenumbers_cm⁻¹": "64 74 80 147 166 174 197 214 220 436 441 535 546 614 629 753 761 821 824 832 848 1319 1324 1572 1575 1579 1585 1591 1592 3420 3422 3521 3522 3522 3524 3705 3706 3772 3773", "B3LYP-D4_atoms_Å": "Pt 0.000 0.000 0.000; N -1.664 1.111 0.320; H -2.104 1.406 -0.560; H -1.462 1.962 0.859; H -2.365 0.578 0.846; N 0.873 1.531 -1.000; H 0.339 1.796 -1.837; H 0.962 2.371 -0.417; H 1.817 1.274 -1.310; O 1.724 -1.129 -0.346; O -0.919 -1.564 1.037; H 2.160 -1.413 0.478; H 1.543 -1.945 -0.847; H -0.392 -1.873 1.797; H -1.069 -2.350 0.481", "its_clusters_with_outer_waters": [{"hydrogen_bonds_given_to_the_outer_waters": 8, "hydrogen_bonds_taken_from_them": 2, "ωB97M-V_charge_on_them_e": 0.45, "B3LYP-D4_bonds_to_the_centre_Å": {"NH₃": [2.03, 2.039], "H₂O": [2.073, 2.088]}, "ωB97M-V_chemical_potential_less_that_with_no_outer_waters_kJ_per_mol": -24.3}], "the_first_cluster's_B3LYP-D4_atoms_Å": "Pt 0.000 0.000 0.000; N -1.819 0.845 0.311; H -2.175 1.334 -0.524; H -1.712 1.534 1.070; H -2.519 0.157 0.606; N 0.537 1.593 -1.154; H -0.267 1.974 -1.677; H 0.915 2.351 -0.576; H 1.265 1.336 -1.833; O 1.918 -0.792 -0.231; O -0.577 -1.598 1.187; H 2.390 -0.684 0.648; H 1.944 -1.760 -0.488; H -0.025 -1.627 2.028; H -0.503 -2.489 0.722; O -2.124 2.334 -2.251; H -2.482 3.234 -2.298; H -2.443 1.897 -3.056; O 1.997 -3.259 -1.202; H 2.771 -3.798 -0.978; H 2.090 -3.023 -2.166; O 0.851 -3.526 5.147; H 0.145 -4.172 4.981; H 1.671 -4.039 5.070; O 2.277 -2.345 -3.722; H 2.469 -1.408 -3.477; H 1.452 -2.314 -4.230; O -1.086 0.476 4.240; H -0.963 1.279 3.669; H -1.163 0.802 5.149; O -0.426 -3.857 -0.132; H 0.461 -3.777 -0.563; H -0.377 -4.652 0.421; O -2.897 -1.204 2.875; H -2.377 -0.591 3.437; H -2.243 -1.485 2.208; O 0.752 -1.378 3.446; H 0.147 -0.712 3.859; H 0.786 -2.155 4.056; O -0.705 2.527 2.498; H 0.271 2.512 2.324; H -0.897 3.415 2.836; O 2.002 2.386 2.124; H 2.336 1.459 2.126; H 2.317 2.764 1.289; O 2.837 -0.276 2.177; H 2.159 -0.722 2.753; H 3.707 -0.525 2.522; O 2.819 0.160 -2.689; H 3.722 0.497 -2.792; H 2.754 -0.143 -1.758"}, {"species": "[Pt(NH₃)₂(OH)(H₂O)]⁺", "spin": "singlet", "spins_tried": ["singlet"], "coordination_number": 4, "shape": "square planar", "opposite_each_other": ["H₂O and NH₃", "NH₃ and OH"], "bonds_to_the_centre": [{"donor": "NH₃", "B3LYP-D4_lengths_Å": [2.026, 2.079], "ωB97M-V_bond_orders": [0.51, 0.4]}, {"donor": "OH", "B3LYP-D4_lengths_Å": [2.012], "ωB97M-V_bond_orders": [0.47]}, {"donor": "H₂O", "B3LYP-D4_lengths_Å": [2.097], "ωB97M-V_bond_orders": [0.29]}], "ωB97M-V_charges_e": {"Pt": 0.81, "NH₃, on average": 0.31, "H₂O": 0.19, "OH": -0.63}, "most_positive_proton": {"on": "O", "ωB97M-V_charge_e": 0.448, "B3LYP-D4_bond_length_Å": 0.974}, "ωB97M-V_levels_eV": {"highest filled": -9.272, "lowest empty": 0.742}, "ωB97M-V_dipole_D": 9.13, "ωB97M-V_SMD_solvation_energy_kJ_per_mol": -324.2, "CCSD_T1_diagnostic": 0.0158, "B3LYP-D4_zero_point_energy_kJ_per_mol": 307.6, "symmetry_number": 1, "searched": {"relaxations by the learned potential": 176, "constitutions ranked by DFT": 4, "forms that DFT began to relax": 11}, "B3LYP-D4_harmonic_wavenumbers_cm⁻¹": "45 53 95 158 173 194 202 211 224 420 478 534 546 622 734 744 769 795 817 891 1294 1304 1577 1582 1585 1588 1590 3423 3432 3522 3525 3530 3534 3695 3767 3779", "B3LYP-D4_atoms_Å": "Pt 0.000 0.000 0.000; N -0.925 1.764 -0.374; H -1.946 1.685 -0.299; H -0.631 2.507 0.270; H -0.718 2.087 -1.326; N -0.754 -0.023 1.938; H -0.417 -0.831 2.473; H -0.482 0.812 2.468; H -1.778 -0.065 1.959; O 1.006 -1.809 0.340; O 0.723 -0.061 -1.877; H 1.555 -2.012 -0.441; H 1.289 0.715 -2.008; H 0.400 -2.566 0.436", "its_clusters_with_outer_waters": [{"hydrogen_bonds_given_to_the_outer_waters": 8, "hydrogen_bonds_taken_from_them": 3, "ωB97M-V_charge_on_them_e": 0.1, "B3LYP-D4_bonds_to_the_centre_Å": {"NH₃": [2.034, 2.052], "OH": [2.053], "H₂O": [2.092]}, "ωB97M-V_chemical_potential_less_that_with_no_outer_waters_kJ_per_mol": -12.7}], "the_first_cluster's_B3LYP-D4_atoms_Å": "Pt 0.000 0.000 0.000; N -0.272 1.987 -0.338; H -1.222 2.140 -0.702; H -0.146 2.531 0.526; H 0.394 2.338 -1.041; N -0.947 0.189 1.811; H -0.799 -0.627 2.410; H -0.613 1.023 2.317; H -1.963 0.298 1.655; O 0.255 -2.049 0.341; O 0.902 -0.264 -1.825; H 1.168 -2.278 0.036; H 1.273 0.590 -2.128; H -0.386 -2.519 -0.276; O 3.112 0.412 0.896; H 3.341 -0.461 0.516; H 2.148 0.472 0.702; O 2.758 1.652 3.345; H 2.623 1.024 4.070; H 2.994 1.097 2.568; O -0.904 -1.479 -5.420; H -0.045 -1.716 -4.990; H -1.281 -2.322 -5.714; O -2.923 1.399 -1.683; H -2.525 0.649 -2.192; H -3.607 1.773 -2.258; O 1.402 -1.896 -3.980; H 1.497 -2.804 -3.657; H 1.209 -1.357 -3.172; O 1.870 2.336 -2.359; H 2.019 2.731 -3.231; H 2.732 2.403 -1.875; O -1.569 -3.003 -1.313; H -1.307 -3.749 -1.873; H -1.656 -2.229 -1.927; O -1.619 -0.714 -2.843; H -1.539 -0.939 -3.798; H -0.694 -0.490 -2.560; O 2.769 -1.902 -0.713; H 2.238 -1.282 -1.281; H 3.208 -2.517 -1.320; O -3.705 0.587 0.844; H -4.206 1.319 1.235; H -3.473 0.895 -0.065; O 4.096 2.377 -0.775; H 3.815 1.655 -0.161; H 4.907 2.050 -1.193; O 0.360 2.767 2.518; H 1.220 2.414 2.855; H 0.113 3.472 3.135"}], "run_times": ["a search by a learned potential (OrbMol-v2, with a cheap continuum), with single points by B3LYP-D4 in C-PCM water in PySCF, 2 runs (3 to 18 atoms): 18 to 136 s each on 8 vCPUs (AMD EPYC, Intel Xeon).", "relaxation of the likeliest forms by B3LYP-D4 in C-PCM water, in PySCF, 2 runs (3 to 15 atoms): 17 to 147 s each on 4 vCPUs (AMD EPYC, Intel Xeon).", "a search by a learned potential (OrbMol-v2, with a cheap continuum), with single points and forces by B3LYP-D4 in C-PCM water in PySCF, 2 runs (17 to 18 atoms): 137 to 148 s each on 8 vCPUs (AMD EPYC, Intel Xeon).", "vibrations by B3LYP-D4 in C-PCM water, in PySCF, 3 runs (3 to 15 atoms): 5 to 415 s each on 4 vCPUs (AMD EPYC).", "def2-TZVPD single points in PySCF, in four functionals in SMD water, and in ωB97M-V also in C-PCM and a vacuum, 6 runs (3 to 15 atoms): 11 to 268 s each on 4 vCPUs (AMD EPYC).", "a search of outer waters by a learned potential (OrbMol-v2, with a cheap continuum), 2 runs (50 to 51 atoms): 737 to 1,020 s each on 32 vCPUs (AMD EPYC).", "relaxation with outer waters by B3LYP-D4 in C-PCM water, in PySCF, 2 runs (50 to 51 atoms): 416 to 783 s each on 16 vCPUs (AMD EPYC, Intel Xeon).", "vibrations with outer waters by B3LYP-D4 in C-PCM water, in PySCF, 4 runs (50 to 51 atoms): 1,093 to 1,387 s each on 32 vCPUs (AMD EPYC, Intel Xeon).", "def2-TZVPD single points in PySCF, in three functionals in SMD water, 2 runs (50 to 51 atoms): 1,007 to 1,173 s each on 16 vCPUs (AMD EPYC, Intel Xeon).", "relaxation of the likeliest forms by B3LYP-D4 in C-PCM water, in PySCF (17 atoms): 375 s on 8 vCPUs (AMD EPYC)."]}